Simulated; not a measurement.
{"material": "Ti₃AlC₂ on AlGaSb₂(001)", "family": "metallic compounds on III–V and II–VI semiconductors", "design": {"semiconductor": "AlGaSb2", "face": "(001)", "contact": "Ti3AlC2"}, "name": "Ti₃AlC₂ on AlGaSb₂(001)", "semiconductor": "AlGaSb2", "semiconductor_face": "(001)", "contact": "Ti3AlC2", "contact_structure": "MAX phase", "contact_space_group": "P6_3/mmc", "spin": "none, so any magnetic order is left out", "terminating_element": null, "segregated_element": null, "method": "Periodic cells of alternating semiconductor and contact, each with two interfaces and its own orientation of the contact, which takes the strain. The learned potential PET-MAD chose each cell's endings and arrangement. Our DFT code then relaxed all but the semiconductor's middle in r²SCAN (PAW, 480 eV). A barrier joins r²SCAN's Fermi level to the bulk's HSE06 band edges through the electrostatic potential in that middle, with spin–orbit coupling in the valence edge. It and the interface energy are means of the cell's two interfaces. The interface energy is against the bulk semiconductor and the strained contact, whose strain energy is the learned potential's, at the chemical potentials given, which are in the middle of any range that is left free, and against the pure element for any added atoms. That with no reservoir has each cell at the potentials that favour it least, of those that the two crystals allow with the difference between the two mixed elements held as given. A relaxation has settled once its forces are under 0.12 eV/Å and the next step promises under 0.03 eV, or once they are under 0.35 eV/Å and two steps have gained under 0.03 eV.", "check_against_measurements": {"summary": "This method failed its comparison with measurements on such contacts. Against 47 published barriers of cleanly laid contacts on III–V crystals, nearly all pure metals and two on an antimony-covered face, it was 0.30 eV off (root mean square), and 0.19 eV too low on average. The difference between two contacts on one crystal was 0.22 eV off, which is worse than the 0.17 eV of predicting none, though the difference between two semiconductors under one metal did beat that. These compounds, the ordered alloys and interface energies are unchecked. So these values are this method's, and aren't known to be a real contact's.", "properties": {}}, "notes": ["every interface is clean and at 0 K; the search lets the outer 3 to 4 Å of each crystal mix, which for a reactive metal can take up most or all of the contact, as that may be only 11 Å thick", "the search is short and can miss the lowest arrangement, and the barriers have no image lowering or band bending", "the k-mesh is shifted to leave out the zone's centre, so states at a band's very edge aren't sampled; a negative barrier means that the Fermi level lies in the band, and its size is rough", "VASP supplied the band edges' small steps from the k-mesh to the true extrema, and the spin–orbit shift", "the two mixed elements' chemical potentials differ as the energies of formation of AlSb and GaSb do, or as nearly as the contact allows", "AlGaSb₂ is an ordered crystal, which stands for the alloy with equal parts", "a parent compound's calculated gap is 0.2 to 0.4 eV too narrow, so this crystal's is probably narrower than the real alloy's"], "caution": "Some of these results are doubtful; see the notes after them.", "electron_barrier_eV": 0.54, "hole_barrier_eV": 0.31, "hse06_band_gap_eV": 0.85, "interface_energy_J_per_m2": 0.89, "interface_energy_with_no_reservoir_J_per_m2": 1.34, "values_are": "means over the cells", "cells_without_a_result": 0, "barrier_standard_error_eV": 0.17, "barrier_standard_error_is": "from the difference between a cell's two interfaces", "chemical_potentials_against_the_elements_eV": {"Al": -0.3, "Ga": -0.23, "Sb": -0.23, "Ti": -0.88, "C": -1.32}, "cells": [{"contact_face": "(0001)", "contact_strains_percent": [0.4, -3.4], "area_angstrom2": 95.0, "formula": "C60Al44Ga26Sb46Ti96", "electron_barrier_eV": 0.59, "hole_barrier_eV": 0.26, "interface_energy_J_per_m2": 0.88, "rough_electron_barriers_at_the_semiconductors_upper_and_lower_faces_from_the_field_in_its_middle_eV": [0.26, 0.91], "k_mesh": [4, 2, 1], "largest_force_eV_per_angstrom": 0.057, "relaxation_settled": true, "thickest_mixed_layer_angstrom": 0.0, "contact_atoms": 180, "contact_atoms_over_3.6_angstrom_from_the_semiconductors": 151, "structure_from_the_learned_potential": {"lattice_angstrom": [[4.358, 4.358, 0.0], [-13.075, 8.716, 0.0], [-7.412, 1.841, 50.846]], "species": ["Ti", "Ti", "Ti", "Ti", "Ti", "Ti", "Ti", "Ti", "Ti", "Ti", "Ti", "Ti", "C", "C", "C", "C", "C", "C", "C", "C", "C", "C", "C", "C", "Ti", "Ti", "Ti", "Ti", "Ti", "Ti", "Ti", "Ti", "Ti", "Ti", "Ti", "Ti", "Ga", "Ga", "Ga", "Ga", "Sb", "Sb", "Sb", "Sb", "Ga", "Sb", "Al", "Al", "Al", "Al", "Al", "Sb", "Sb", "Sb", "Sb", "Sb", "Ga", "Ga", "Ga", "Ga", "Ga", "Sb", "Sb", "Sb", "Sb", "Sb", "Al", "Al", "Al", "Al", "Al", "Sb", "Sb", "Sb", "Sb", "Sb", "Ga", "Ga", "Ga", "Ga", "Ga", "Sb", "Sb", "Sb", "Sb", "Sb", "Al", "Al", "Al", "Al", "Al", "Sb", "Sb", "Sb", "Sb", "Sb", "Ga", "Ga", "Ga", "Ga", "Ga", "Sb", "Sb", "Sb", "Sb", "Sb", "Al", "Al", "Al", "Al", "Al", "Sb", "Sb", "Sb", "Sb", "Sb", "Ga", "Ga", "Ga", "Ga", "Sb", "Ga", "Ga", "Sb", "Sb", "Sb", "Sb", "Sb", "Ti", "Ti", "Ti", "Ti", "Ti", "Ti", "Ti", "Ti", "Ti", "Ti", "Ti", "Ti", "C", "C", "C", "C", "C", "C", "C", "C", "C", "C", "C", "C", "Ti", "Ti", "Ti", "Ti", "Ti", "Ti", "Ti", "Ti", "Ti", "Ti", "Ti", "Ti", "C", "C", "C", "C", "C", "C", "C", "C", "C", "C", "C", "C", "Ti", "Ti", "Ti", "Ti", "Ti", "Ti", "Ti", "Ti", "Ti", "Ti", "Ti", "Ti", "Al", "Al", "Al", "Al", "Al", "Al", "Al", "Al", "Al", "Al", "Al", "Al", "Ti", "Ti", "Ti", "Ti", "Ti", "Ti", "Ti", "Ti", "Ti", "Ti", "Ti", "Ti", "C", "C", "C", "C", "C", "C", "C", "C", "C", "C", "C", "C", "Ti", "Ti", "Ti", "Ti", "Ti", "Ti", "Ti", "Ti", "Ti", "Ti", "Ti", "Ti", "C", "C", "C", "C", "C", "C", "C", "C", "C", "C", "C", "C", "Ti", "Ti", "Ti", "Ti", "Ti", "Ti", "Ti", "Ti", "Ti", "Ti", "Ti", "Ti", "Al", "Al", "Al", "Al", "Al", "Al", "Al", "Al", "Al", "Al", "Al", "Al"], "cartesian_positions_angstrom": [[-1.1, 5.741, -17.553], [-3.287, 3.564, -17.551], [-6.205, 4.306, -17.54], [-4.021, 6.476, -17.537], [1.808, 5.02, -17.528], [-0.373, 2.836, -17.524], [-10.535, 10.83, -17.486], [-12.719, 8.656, -17.479], [-4.74, 9.39, -17.477], [-6.922, 7.204, -17.472], [-7.635, 10.106, -17.459], [-9.815, 7.932, -17.449], [-2.318, 6.945, -16.436], [-4.503, 4.778, -16.421], [-1.6, 4.052, -16.417], [0.586, 6.241, -16.391], [1.303, 3.337, -16.368], [-0.87, 1.169, -16.348], [-5.216, 7.678, -16.328], [-8.852, 11.335, -16.313], [-7.396, 5.509, -16.312], [-11.035, 9.157, -16.303], [-5.946, 10.596, -16.291], [-8.121, 8.408, -16.283], [-0.652, 7.451, -15.264], [-3.497, 8.136, -15.238], [0.086, 4.563, -15.227], [-2.803, 5.257, -15.215], [-2.105, 2.381, -15.214], [-5.683, 5.976, -15.19], [2.967, 3.845, -15.187], [0.824, 1.664, -15.181], [-9.324, 9.657, -15.141], [-7.172, 11.834, -15.138], [-6.414, 8.897, -15.138], [-8.622, 6.708, -15.107], [-2.293, 6.804, -13.013], [-10.551, 11.025, -12.999], [1.492, 5.075, -12.95], [-7.49, 10.198, -12.862], [-4.499, 4.53, -12.878], [0.094, 0.118, -12.845], [-4.539, 9.084, -12.826], [-1.266, 3.945, -12.831], [-9.848, 8.324, -12.792], [-6.954, 7.182, -12.782], [-2.144, 2.047, -10.915], [-6.584, 11.381, -10.753], [-10.815, 10.058, -10.726], [-2.182, 7.42, -10.596], [-6.544, 5.718, -10.478], [0.044, 2.091, -9.322], [0.049, 6.618, -9.303], [-8.741, 10.908, -9.204], [-4.336, 6.574, -9.213], [-8.782, 6.514, -9.195], [-8.675, 8.701, -7.703], [-4.318, 4.382, -7.699], [-4.406, 8.715, -7.672], [-0.034, 0.008, -7.675], [0.006, 4.363, -7.785], [-10.896, 8.716, -6.152], [-6.537, 4.358, -6.152], [-6.537, 8.716, -6.152], [2.179, 4.358, -6.152], [-2.179, 4.358, -6.152], [-6.537, 10.896, -4.608], [-2.179, 6.537, -4.608], [-6.537, 6.537, -4.608], [-10.896, 10.896, -4.608], [-2.179, 2.179, -4.608], [-8.716, 6.537, -3.064], [0.0, 6.537, -3.064], [-4.358, 6.537, -3.064], [-8.716, 10.896, -3.064], [0.0, 2.179, -3.064], [-8.716, 8.716, -1.532], [-4.358, 4.358, -1.532], [-4.358, 8.716, -1.532], [0.0, 0.0, -1.532], [0.0, 4.358, -1.532], [-10.896, 8.716, 0.0], [-6.537, 4.358, 0.0], [-6.537, 8.716, 0.0], [2.179, 4.358, 0.0], [-2.179, 4.358, 0.0], [-6.537, 10.896, 1.544], [-2.179, 6.537, 1.544], [-6.537, 6.537, 1.544], [-10.896, 10.896, 1.544], [-2.179, 2.179, 1.544], [-8.716, 6.537, 3.088], [0.0, 6.537, 3.088], [-4.358, 6.537, 3.088], [-8.716, 10.896, 3.088], [0.0, 2.179, 3.088], [-8.716, 8.716, 4.62], [-4.358, 4.358, 4.62], [-4.358, 8.716, 4.62], [0.0, 0.0, 4.62], [0.0, 4.358, 4.62], [-10.896, 8.716, 6.152], [-6.537, 4.358, 6.152], [-6.537, 8.716, 6.152], [2.179, 4.358, 6.152], [-2.179, 4.358, 6.152], [-6.6, 10.91, 7.728], [-2.21, 6.536, 7.617], [-6.49, 6.526, 7.592], [-10.884, 10.898, 7.867], [-2.098, 2.179, 7.666], [0.008, 6.707, 9.019], [-8.65, 6.383, 9.063], [-4.367, 6.437, 9.139], [-0.111, 2.063, 9.438], [-8.656, 11.002, 9.514], [-0.223, 4.525, 10.338], [-8.478, 8.522, 10.586], [-4.27, 8.578, 10.617], [-4.392, 4.328, 10.736], [-2.206, 4.608, 12.152], [-0.752, 1.991, 12.233], [-8.652, 11.853, 12.256], [-10.759, 9.924, 12.25], [-6.376, 8.222, 12.237], [1.596, 4.397, 12.257], [-2.179, 8.342, 12.263], [-10.173, 6.916, 12.301], [0.955, 2.494, 14.509], [-2.668, 6.173, 14.502], [3.149, 4.689, 14.529], [-11.425, 8.298, 14.547], [-4.87, 3.998, 14.536], [-8.517, 7.601, 14.567], [-1.951, 3.218, 14.546], [0.228, 5.386, 14.559], [-5.657, 6.887, 14.581], [-3.449, 9.068, 14.595], [-9.238, 10.482, 14.619], [-6.332, 9.79, 14.641], [-1.005, 6.657, 15.573], [-3.928, 7.367, 15.597], [-0.274, 3.726, 15.609], [2.629, 2.995, 15.633], [-3.172, 4.471, 15.613], [1.898, 5.89, 15.626], [0.456, 0.822, 15.643], [-6.102, 5.17, 15.64], [-9.729, 8.793, 15.67], [-4.647, 10.287, 15.683], [-7.548, 10.99, 15.699], [-6.82, 8.076, 15.706], [-4.393, 5.674, 16.931], [-3.676, 2.77, 16.922], [-0.765, 2.038, 16.935], [-1.495, 4.951, 16.925], [1.414, 4.211, 16.94], [-10.946, 10.024, 16.961], [-2.223, 7.844, 16.942], [-8.762, 12.214, 16.966], [-7.31, 6.392, 16.976], [-10.215, 7.131, 16.986], [-8.036, 9.294, 16.99], [-5.122, 8.572, 16.981], [-9.25, 10.516, 18.278], [-6.339, 9.784, 18.287], [-11.43, 8.338, 18.279], [-8.518, 7.605, 18.289], [-5.606, 6.876, 18.269], [-2.702, 6.153, 18.242], [0.2, 5.431, 18.239], [-3.427, 9.053, 18.27], [-4.883, 3.975, 18.24], [-1.98, 3.253, 18.235], [0.922, 2.525, 18.254], [3.099, 4.707, 18.256], [2.606, 3.021, 19.355], [-7.56, 11.006, 19.372], [0.426, 0.843, 19.358], [-9.74, 8.828, 19.373], [-6.824, 8.092, 19.373], [-3.916, 7.363, 19.354], [-1.014, 6.646, 19.335], [-4.646, 10.271, 19.371], [-6.094, 5.186, 19.352], [-3.195, 4.465, 19.334], [-0.297, 3.747, 19.337], [1.883, 5.927, 19.337], [-10.963, 10.05, 21.658], [-8.05, 9.317, 21.663], [-8.784, 12.229, 21.658], [-10.231, 7.137, 21.662], [-7.317, 6.404, 21.66], [-4.412, 5.678, 21.651], [-1.513, 4.96, 21.645], [-5.138, 8.583, 21.66], [-2.232, 7.858, 21.651], [-3.692, 2.781, 21.646], [-0.794, 2.062, 21.65], [1.386, 4.24, 21.65], [2.605, 3.018, 23.954], [-7.563, 11.006, 23.954], [0.426, 0.838, 23.953], [-9.742, 8.827, 23.954], [-6.833, 8.097, 23.953], [-3.926, 7.369, 23.952], [-1.022, 6.645, 23.951], [-4.654, 10.276, 23.953], [-6.105, 5.19, 23.952], [-3.201, 4.466, 23.951], [-0.299, 3.743, 23.952], [1.88, 5.922, 23.952], [-9.252, 10.515, 25.046], [-6.344, 9.786, 25.045], [-11.431, 8.336, 25.046], [-8.523, 7.607, 25.045], [-5.615, 6.878, 25.045], [-2.71, 6.153, 25.046], [0.193, 5.429, 25.047], [-3.436, 9.057, 25.045], [-4.889, 3.973, 25.046], [-1.986, 3.25, 25.047], [0.917, 2.526, 25.047], [3.096, 4.705, 25.047], [-10.946, 10.03, 26.353], [-8.039, 9.301, 26.35], [-8.767, 12.209, 26.353], [-10.218, 7.122, 26.35], [-7.309, 6.393, 26.35], [-4.403, 5.666, 26.353], [-1.5, 4.942, 26.356], [-5.13, 8.572, 26.35], [-2.224, 7.845, 26.353], [-3.679, 2.763, 26.356], [-0.777, 2.04, 26.356], [1.402, 4.219, 26.356], [2.614, 3.006, 27.662], [-7.554, 10.994, 27.656], [0.434, 0.827, 27.662], [-9.733, 8.815, 27.656], [-6.824, 8.085, 27.654], [-3.916, 7.358, 27.658], [-1.013, 6.634, 27.665], [-4.645, 10.264, 27.654], [-6.096, 5.179, 27.659], [-3.192, 4.455, 27.665], [-0.29, 3.732, 27.666], [1.889, 5.911, 27.666], [-9.245, 10.504, 28.751], [-6.336, 9.774, 28.747], [-11.424, 8.325, 28.752], [-8.514, 7.595, 28.747], [-5.606, 6.867, 28.751], [-2.701, 6.142, 28.76], [0.201, 5.419, 28.764], [-3.427, 9.046, 28.751], [-4.88, 3.963, 28.76], [-1.978, 3.24, 28.765], [0.924, 2.516, 28.759], [3.103, 4.695, 28.759], [-10.947, 10.023, 31.048], [-8.03, 9.285, 31.032], [-8.769, 12.202, 31.049], [-10.208, 7.104, 31.032], [-7.289, 6.369, 31.037], [-4.38, 5.644, 31.06], [-1.48, 4.924, 31.08], [-5.113, 8.548, 31.038], [-2.203, 7.821, 31.06], [-3.66, 2.741, 31.078], [-0.766, 2.023, 31.076], [1.414, 4.207, 31.078]]}, "structure_relaxed_in_r2scan": {"lattice_angstrom": [[4.358, 4.358, 0.0], [-13.075, 8.716, 0.0], [-7.396, 1.921, 50.842]], "species": ["Ti", "Ti", "Ti", "Ti", "Ti", "Ti", "Ti", "Ti", "Ti", "Ti", "Ti", "Ti", "C", "C", "C", "C", "C", "C", "C", "C", "C", "C", "C", "C", "Ti", "Ti", "Ti", "Ti", "Ti", "Ti", "Ti", "Ti", "Ti", "Ti", "Ti", "Ti", "Ga", "Ga", "Ga", "Ga", "Sb", "Sb", "Sb", "Sb", "Ga", "Sb", "Al", "Al", "Al", "Al", "Al", "Sb", "Sb", "Sb", "Sb", "Sb", "Ga", "Ga", "Ga", "Ga", "Ga", "Sb", "Sb", "Sb", "Sb", "Sb", "Al", "Al", "Al", "Al", "Al", "Sb", "Sb", "Sb", "Sb", "Sb", "Ga", "Ga", "Ga", "Ga", "Ga", "Sb", "Sb", "Sb", "Sb", "Sb", "Al", "Al", "Al", "Al", "Al", "Sb", "Sb", "Sb", "Sb", "Sb", "Ga", "Ga", "Ga", "Ga", "Ga", "Sb", "Sb", "Sb", "Sb", "Sb", "Al", "Al", "Al", "Al", "Al", "Sb", "Sb", "Sb", "Sb", "Sb", "Ga", "Ga", "Ga", "Ga", "Sb", "Ga", "Ga", "Sb", "Sb", "Sb", "Sb", "Sb", "Ti", "Ti", "Ti", "Ti", "Ti", "Ti", "Ti", "Ti", "Ti", "Ti", "Ti", "Ti", "C", "C", "C", "C", "C", "C", "C", "C", "C", "C", "C", "C", "Ti", "Ti", "Ti", "Ti", "Ti", "Ti", "Ti", "Ti", "Ti", "Ti", "Ti", "Ti", "C", "C", "C", "C", "C", "C", "C", "C", "C", "C", "C", "C", "Ti", "Ti", "Ti", "Ti", "Ti", "Ti", "Ti", "Ti", "Ti", "Ti", "Ti", "Ti", "Al", "Al", "Al", "Al", "Al", "Al", "Al", "Al", "Al", "Al", "Al", "Al", "Ti", "Ti", "Ti", "Ti", "Ti", "Ti", "Ti", "Ti", "Ti", "Ti", "Ti", "Ti", "C", "C", "C", "C", "C", "C", "C", "C", "C", "C", "C", "C", "Ti", "Ti", "Ti", "Ti", "Ti", "Ti", "Ti", "Ti", "Ti", "Ti", "Ti", "Ti", "C", "C", "C", "C", "C", "C", "C", "C", "C", "C", "C", "C", "Ti", "Ti", "Ti", "Ti", "Ti", "Ti", "Ti", "Ti", "Ti", "Ti", "Ti", "Ti", "Al", "Al", "Al", "Al", "Al", "Al", "Al", "Al", "Al", "Al", "Al", "Al"], "cartesian_positions_angstrom": [[-1.113, 5.668, -17.591], [-3.296, 3.497, -17.582], [-6.216, 4.241, -17.577], [-4.04, 6.41, -17.574], [1.795, 4.952, -17.546], [-0.386, 2.766, -17.537], [-10.563, 10.767, -17.509], [-12.745, 8.588, -17.506], [-4.756, 9.32, -17.507], [-6.943, 7.136, -17.498], [-7.659, 10.034, -17.495], [-9.832, 7.862, -17.487], [-2.327, 6.874, -16.483], [-4.504, 4.706, -16.454], [-1.607, 3.986, -16.428], [0.567, 6.173, -16.409], [1.288, 3.272, -16.369], [-0.895, 1.098, -16.355], [-5.234, 7.611, -16.349], [-8.875, 11.257, -16.339], [-7.416, 5.438, -16.343], [-11.059, 9.085, -16.331], [-5.969, 10.527, -16.329], [-8.149, 8.345, -16.308], [-0.668, 7.386, -15.313], [-3.5, 8.058, -15.275], [0.088, 4.501, -15.26], [-2.808, 5.198, -15.281], [-2.129, 2.319, -15.249], [-5.69, 5.891, -15.24], [2.97, 3.768, -15.22], [0.795, 1.584, -15.201], [-9.364, 9.574, -15.175], [-7.185, 11.742, -15.201], [-6.444, 8.839, -15.186], [-8.648, 6.642, -15.152], [-2.322, 6.758, -13.043], [-10.593, 10.86, -13.039], [1.611, 4.955, -12.968], [-7.718, 10.06, -12.929], [-4.406, 4.438, -12.968], [0.219, -0.016, -12.88], [-4.544, 9.022, -12.886], [-1.144, 3.747, -12.911], [-9.907, 8.072, -12.867], [-6.834, 7.027, -12.854], [-2.175, 1.975, -10.93], [-6.484, 11.025, -10.917], [-10.846, 10.882, -10.613], [-2.166, 7.382, -10.643], [-6.539, 5.664, -10.415], [-0.045, 2.152, -9.245], [0.043, 6.615, -9.294], [-8.614, 10.958, -9.19], [-4.323, 6.572, -9.227], [-8.768, 6.502, -9.183], [-8.7, 8.714, -7.7], [-4.315, 4.385, -7.697], [-4.395, 8.702, -7.658], [-0.005, 0.019, -7.643], [-0.011, 4.409, -7.74], [-10.896, 8.716, -6.152], [-6.537, 4.358, -6.152], [-6.537, 8.716, -6.152], [2.179, 4.358, -6.152], [-2.179, 4.358, -6.152], [-6.537, 10.896, -4.608], [-2.179, 6.537, -4.608], [-6.537, 6.537, -4.608], [-10.896, 10.896, -4.608], [-2.179, 2.179, -4.608], [-8.716, 6.537, -3.064], [0.0, 6.537, -3.064], [-4.358, 6.537, -3.064], [-8.716, 10.896, -3.064], [0.0, 2.179, -3.064], [-8.716, 8.716, -1.532], [-4.358, 4.358, -1.532], [-4.358, 8.716, -1.532], [0.0, 0.0, -1.532], [0.0, 4.358, -1.532], [-10.896, 8.716, 0.0], [-6.537, 4.358, 0.0], [-6.537, 8.716, 0.0], [2.179, 4.358, 0.0], [-2.179, 4.358, 0.0], [-6.537, 10.896, 1.544], [-2.179, 6.537, 1.544], [-6.537, 6.537, 1.544], [-10.896, 10.896, 1.544], [-2.179, 2.179, 1.544], [-8.716, 6.537, 3.088], [0.0, 6.537, 3.088], [-4.358, 6.537, 3.088], [-8.716, 10.896, 3.088], [0.0, 2.179, 3.088], [-8.716, 8.716, 4.62], [-4.358, 4.358, 4.62], [-4.358, 8.716, 4.62], [0.0, 0.0, 4.62], [0.0, 4.358, 4.62], [-10.896, 8.716, 6.152], [-6.537, 4.358, 6.152], [-6.537, 8.716, 6.152], [2.179, 4.358, 6.152], [-2.179, 4.358, 6.152], [-6.6, 10.906, 7.732], [-2.225, 6.536, 7.629], [-6.484, 6.528, 7.59], [-10.885, 10.895, 7.877], [-2.098, 2.182, 7.674], [-0.001, 6.706, 9.027], [-8.641, 6.385, 9.045], [-4.383, 6.475, 9.177], [-0.109, 2.09, 9.467], [-8.646, 10.955, 9.549], [-0.27, 4.55, 10.379], [-8.447, 8.485, 10.604], [-4.269, 8.625, 10.675], [-4.487, 4.34, 10.734], [-2.297, 4.575, 12.18], [-0.682, 2.073, 12.305], [-8.616, 11.839, 12.276], [-10.795, 9.887, 12.287], [-6.397, 8.128, 12.284], [1.572, 4.451, 12.289], [-2.193, 8.11, 12.301], [-10.111, 6.874, 12.336], [0.935, 2.51, 14.536], [-2.694, 6.173, 14.542], [3.13, 4.689, 14.55], [-11.419, 8.302, 14.581], [-4.867, 4.009, 14.552], [-8.51, 7.609, 14.588], [-1.976, 3.218, 14.57], [0.205, 5.418, 14.564], [-5.631, 6.862, 14.601], [-3.446, 9.074, 14.594], [-9.246, 10.489, 14.626], [-6.347, 9.783, 14.645], [-1.023, 6.665, 15.6], [-3.927, 7.386, 15.62], [-0.289, 3.743, 15.616], [2.62, 3.002, 15.641], [-3.183, 4.467, 15.632], [1.885, 5.895, 15.64], [0.442, 0.83, 15.638], [-6.11, 5.179, 15.658], [-9.735, 8.805, 15.678], [-4.656, 10.29, 15.678], [-7.557, 10.997, 15.689], [-6.822, 8.078, 15.698], [-4.399, 5.673, 16.954], [-3.68, 2.768, 16.939], [-0.776, 2.038, 16.947], [-1.503, 4.952, 16.939], [1.402, 4.217, 16.941], [-10.956, 10.031, 16.962], [-2.227, 7.855, 16.949], [-8.767, 12.218, 16.964], [-7.313, 6.399, 16.977], [-10.221, 7.13, 16.982], [-8.045, 9.299, 16.986], [-5.13, 8.575, 16.98], [-9.256, 10.518, 18.267], [-6.345, 9.787, 18.279], [-11.436, 8.34, 18.268], [-8.524, 7.609, 18.277], [-5.614, 6.881, 18.262], [-2.71, 6.157, 18.24], [0.191, 5.434, 18.236], [-3.436, 9.06, 18.266], [-4.889, 3.978, 18.238], [-1.987, 3.254, 18.233], [0.914, 2.529, 18.245], [3.093, 4.71, 18.243], [2.596, 3.027, 19.339], [-7.572, 11.014, 19.353], [0.414, 0.848, 19.34], [-9.752, 8.834, 19.354], [-6.836, 8.099, 19.359], [-3.927, 7.371, 19.343], [-1.025, 6.651, 19.326], [-4.657, 10.279, 19.358], [-6.105, 5.194, 19.344], [-3.207, 4.471, 19.328], [-0.307, 3.751, 19.326], [1.871, 5.93, 19.329], [-10.977, 10.064, 21.645], [-8.066, 9.327, 21.65], [-8.799, 12.24, 21.646], [-10.246, 7.149, 21.65], [-7.334, 6.417, 21.65], [-4.427, 5.693, 21.643], [-1.529, 4.97, 21.638], [-5.156, 8.596, 21.651], [-2.247, 7.875, 21.642], [-3.708, 2.791, 21.637], [-0.809, 2.07, 21.64], [1.374, 4.251, 21.639], [2.601, 3.02, 23.948], [-7.568, 11.009, 23.947], [0.422, 0.841, 23.948], [-9.746, 8.83, 23.947], [-6.84, 8.102, 23.946], [-3.932, 7.375, 23.947], [-1.028, 6.65, 23.948], [-4.661, 10.281, 23.946], [-6.112, 5.196, 23.946], [-3.207, 4.47, 23.947], [-0.303, 3.745, 23.948], [1.876, 5.925, 23.947], [-9.252, 10.514, 25.034], [-6.345, 9.786, 25.033], [-11.431, 8.335, 25.033], [-8.524, 7.608, 25.033], [-5.616, 6.88, 25.032], [-2.711, 6.154, 25.034], [0.193, 5.429, 25.035], [-3.437, 9.059, 25.032], [-4.89, 3.974, 25.034], [-1.986, 3.25, 25.035], [0.918, 2.524, 25.035], [3.097, 4.704, 25.035], [-10.946, 10.03, 26.334], [-8.04, 9.302, 26.333], [-8.768, 12.209, 26.334], [-10.219, 7.123, 26.332], [-7.312, 6.395, 26.332], [-4.406, 5.669, 26.334], [-1.502, 4.943, 26.337], [-5.133, 8.574, 26.331], [-2.226, 7.848, 26.335], [-3.681, 2.764, 26.337], [-0.777, 2.04, 26.337], [1.402, 4.219, 26.336], [2.612, 3.008, 27.637], [-7.556, 10.996, 27.632], [0.433, 0.829, 27.637], [-9.734, 8.817, 27.633], [-6.827, 8.088, 27.631], [-3.92, 7.362, 27.634], [-1.017, 6.637, 27.639], [-4.648, 10.268, 27.631], [-6.099, 5.183, 27.634], [-3.196, 4.458, 27.639], [-0.293, 3.734, 27.641], [1.886, 5.914, 27.639], [-9.24, 10.502, 28.718], [-6.332, 9.773, 28.715], [-11.42, 8.323, 28.718], [-8.511, 7.594, 28.717], [-5.604, 6.868, 28.717], [-2.7, 6.142, 28.725], [0.203, 5.418, 28.728], [-3.425, 9.046, 28.717], [-4.88, 3.963, 28.725], [-1.976, 3.238, 28.728], [0.928, 2.513, 28.724], [3.106, 4.693, 28.724], [-10.931, 10.014, 31.01], [-8.008, 9.28, 30.996], [-8.758, 12.198, 31.01], [-10.196, 7.093, 30.996], [-7.267, 6.356, 31.006], [-4.368, 5.635, 31.029], [-1.472, 4.915, 31.044], [-5.094, 8.539, 31.008], [-2.191, 7.811, 31.03], [-3.648, 2.734, 31.042], [-0.754, 2.014, 31.041], [1.428, 4.198, 31.041]]}}, {"contact_face": "(0001)", "contact_strains_percent": [4.2, -4.2], "area_angstrom2": 114.0, "formula": "C84Al52Ga24Sb49Ti127", "electron_barrier_eV": 0.49, "hole_barrier_eV": 0.35, "interface_energy_J_per_m2": 0.9, "rough_electron_barriers_at_the_semiconductors_upper_and_lower_faces_from_the_field_in_its_middle_eV": [0.42, 0.57], "depth_of_the_deepest_atom_whose_bonding_differs_from_the_bulks_angstrom": 4.7, "k_mesh": [4, 2, 1], "largest_force_eV_per_angstrom": 0.077, "relaxation_settled": true, "thickest_mixed_layer_angstrom": 0.3, "contact_atoms": 239, "contact_atoms_over_3.6_angstrom_from_the_semiconductors": 204, "structure_from_the_learned_potential": {"lattice_angstrom": [[4.358, 4.358, 0.0], [-13.075, 13.075, 0.0], [1.389, 0.531, 49.949]], "species": ["Ti", "Ti", "Ti", "Ti", "Ti", "Ti", "Ti", "Ti", "Ti", "Ti", "Ti", "Ti", "Ti", "Ti", "C", "C", "C", "C", "C", "C", "C", "C", "C", "C", "C", "C", "C", "C", "Ti", "Ti", "Ti", "Ti", "Ti", "Ti", "Ti", "Ti", "Ti", "Ti", "Ti", "Ti", "Ti", "Ti", "Sb", "Sb", "Sb", "Sb", "Sb", "Sb", "Al", "Sb", "Al", "Ti", "Al", "Al", "Al", "Al", "Sb", "Sb", "Sb", "Sb", "Sb", "Sb", "Ga", "Ga", "Ga", "Ga", "Ga", "Ga", "Sb", "Sb", "Sb", "Sb", "Sb", "Sb", "Al", "Al", "Al", "Al", "Al", "Al", "Sb", "Sb", "Sb", "Sb", "Sb", "Sb", "Ga", "Ga", "Ga", "Ga", "Ga", "Ga", "Sb", "Sb", "Sb", "Sb", "Sb", "Sb", "Al", "Al", "Al", "Al", "Al", "Al", "Sb", "Sb", "Sb", "Sb", "Sb", "Sb", "Ga", "Ga", "Ga", "Ga", "Ga", "Ga", "Sb", "Sb", "Sb", "Sb", "Sb", "Sb", "Al", "Al", "Al", "Al", "Al", "Al", "Sb", "Sb", "Sb", "Sb", "Ga", "Sb", "Sb", "Ga", "Ga", "Ga", "Ga", "Ga", "Ti", "Ti", "Ti", "Ti", "Ti", "Ti", "Ti", "Ti", "Ti", "Ti", "Ti", "Ti", "Ti", "Ti", "C", "C", "C", "C", "C", "C", "C", "C", "C", "C", "C", "C", "C", "C", "Ti", "Ti", "Ti", "Ti", "Ti", "Ti", "Ti", "Ti", "Ti", "Ti", "Ti", "Ti", "Ti", "Ti", "C", "C", "C", "C", "C", "C", "C", "C", "C", "C", "C", "C", "C", "C", "Ti", "Ti", "Ti", "Ti", "Ti", "Ti", "Ti", "Ti", "Ti", "Ti", "Ti", "Ti", "Ti", "Ti", "Al", "Al", "Al", "Al", "Al", "Al", "Al", "Al", "Al", "Al", "Al", "Al", "Al", "Al", "Ti", "Ti", "Ti", "Ti", "Ti", "Ti", "Ti", "Ti", "Ti", "Ti", "Ti", "Ti", "Ti", "Ti", "C", "C", "C", "C", "C", "C", "C", "C", "C", "C", "C", "C", "C", "C", "Ti", "Ti", "Ti", "Ti", "Ti", "Ti", "Ti", "Ti", "Ti", "Ti", "Ti", "Ti", "Ti", "Ti", "C", "C", "C", "C", "C", "C", "C", "C", "C", "C", "C", "C", "C", "C", "Ti", "Ti", "Ti", "Ti", "Ti", "Ti", "Ti", "Ti", "Ti", "Ti", "Ti", "Ti", "Ti", "Ti", "Al", "Al", "Al", "Al", "Al", "Al", "Al", "Al", "Al", "Al", "Al", "Al", "Al", "Al", "Ti", "Ti", "Ti", "Ti", "Ti", "Ti", "Ti", "Ti", "Ti", "Ti", "Ti", "Ti", "Ti", "Ti", "C", "C", "C", "C", "C", "C", "C", "C", "C", "C", "C", "C", "C", "C"], "cartesian_positions_angstrom": [[-2.977, 10.828, -16.877], [-4.534, 5.525, -16.87], [-2.356, 7.71, -16.871], [-5.162, 8.645, -16.874], [-6.408, 14.854, -16.81], [-7.958, 9.566, -16.839], [-5.788, 11.742, -16.838], [0.445, 6.776, -16.819], [-8.59, 12.665, -16.803], [-1.731, 4.581, -16.816], [1.06, 3.618, -16.767], [-9.224, 15.785, -16.762], [-1.103, 1.47, -16.765], [-11.409, 13.61, -16.75], [-5.652, 6.892, -15.608], [-6.915, 13.073, -15.55], [-3.48, 9.082, -15.59], [-0.721, 8.123, -15.569], [-2.873, 5.938, -15.56], [-4.106, 12.152, -15.553], [2.711, 4.039, -15.48], [-6.298, 9.973, -15.53], [-9.08, 10.898, -15.484], [-0.069, 5.007, -15.475], [-9.73, 14.001, -15.453], [-7.54, 16.199, -15.45], [-2.25, 2.87, -15.473], [0.518, 1.858, -15.364], [1.624, 5.444, -14.486], [-3.98, 7.337, -14.525], [-5.223, 13.491, -14.491], [-4.594, 10.38, -14.514], [-1.808, 9.56, -14.496], [-8.03, 14.425, -14.444], [-3.454, 4.238, -14.473], [-1.251, 6.377, -14.472], [-10.219, 12.266, -14.432], [-6.771, 8.181, -14.467], [-7.401, 11.309, -14.415], [-0.578, 3.33, -14.374], [2.216, 2.274, -14.315], [4.361, 4.404, -14.31], [-1.653, 8.006, -12.227], [-4.942, 8.76, -12.231], [-7.996, 9.385, -12.19], [-6.867, 13.356, -12.131], [1.658, 4.091, -12.1], [-2.117, 4.297, -12.074], [-2.912, 10.886, -12.088], [-11.394, 13.35, -12.036], [-9.27, 15.377, -11.975], [-4.45, 6.057, -11.972], [2.283, 6.349, -10.669], [-6.664, 11.143, -10.614], [-10.854, 11.166, -10.532], [-2.068, 6.27, -10.255], [-4.239, 10.939, -9.475], [0.261, 2.119, -9.4], [-8.814, 15.347, -9.257], [-4.531, 6.439, -9.227], [0.19, 6.432, -9.004], [-8.725, 11.015, -9.004], [-4.345, 13.02, -7.726], [-8.734, 13.23, -7.64], [0.01, 8.688, -7.629], [-4.355, 8.748, -7.797], [-0.024, 0.108, -7.74], [0.002, 4.136, -7.682], [-6.537, 13.075, -6.152], [-10.896, 13.075, -6.152], [-2.179, 8.716, -6.152], [-6.537, 8.716, -6.152], [2.179, 4.358, -6.152], [-2.179, 4.358, -6.152], [-6.537, 10.896, -4.608], [-6.537, 15.254, -4.608], [-2.179, 6.537, -4.608], [-2.179, 10.896, -4.608], [2.179, 2.179, -4.608], [2.179, 6.537, -4.608], [-4.358, 10.896, -3.064], [-8.716, 10.896, -3.064], [0.0, 6.537, -3.064], [-4.358, 6.537, -3.064], [-8.716, 15.254, -3.064], [0.0, 2.179, -3.064], [-4.358, 13.075, -1.532], [-8.716, 13.075, -1.532], [0.0, 8.716, -1.532], [-4.358, 8.716, -1.532], [0.0, 0.0, -1.532], [0.0, 4.358, -1.532], [-6.537, 13.075, 0.0], [-10.896, 13.075, 0.0], [-2.179, 8.716, 0.0], [-6.537, 8.716, 0.0], [2.179, 4.358, 0.0], [-2.179, 4.358, 0.0], [-6.537, 10.896, 1.544], [-6.537, 15.254, 1.544], [-2.179, 6.537, 1.544], [-2.179, 10.896, 1.544], [2.179, 2.179, 1.544], [2.179, 6.537, 1.544], [-4.358, 10.896, 3.088], [-8.716, 10.896, 3.088], [0.0, 6.537, 3.088], [-4.358, 6.537, 3.088], [-8.716, 15.254, 3.088], [0.0, 2.179, 3.088], [-4.358, 13.075, 4.62], [-8.716, 13.075, 4.62], [0.0, 8.716, 4.62], [-4.358, 8.716, 4.62], [0.0, 0.0, 4.62], [0.0, 4.358, 4.62], [-6.537, 13.075, 6.152], [-10.896, 13.075, 6.152], [-2.179, 8.716, 6.152], [-6.537, 8.716, 6.152], [2.179, 4.358, 6.152], [-2.179, 4.358, 6.152], [-6.543, 10.897, 7.69], [-6.554, 15.304, 7.734], [-2.089, 6.503, 7.753], [-2.457, 10.904, 7.695], [1.636, 2.141, 7.628], [2.892, 6.545, 7.618], [-8.247, 16.208, 9.708], [-9.04, 11.684, 9.565], [-4.44, 12.353, 9.644], [-0.767, 8.242, 9.696], [0.194, 1.966, 9.771], [-0.119, 4.925, 9.72], [-3.902, 8.993, 9.714], [-10.218, 14.252, 9.804], [-5.904, 6.922, 9.922], [-6.657, 10.0, 9.971], [-3.213, 6.005, 9.895], [-2.471, 2.586, 9.914], [-5.512, 13.635, 12.017], [-0.269, 0.278, 12.055], [-8.404, 14.586, 12.047], [-10.548, 12.399, 12.002], [-4.908, 10.51, 12.047], [-2.107, 9.54, 12.069], [1.888, 2.414, 12.079], [-1.481, 6.45, 12.074], [-7.088, 8.304, 12.072], [-0.876, 3.337, 12.068], [-7.733, 11.423, 12.092], [-3.656, 4.28, 12.09], [-4.298, 7.378, 12.102], [1.285, 5.531, 12.146], [-6.683, 14.991, 13.065], [-8.871, 12.808, 13.11], [-6.045, 11.889, 13.107], [-8.243, 9.686, 13.121], [-9.486, 15.924, 13.124], [-11.673, 13.745, 13.114], [-3.243, 10.914, 13.14], [-2.613, 7.805, 13.156], [-1.99, 4.704, 13.163], [-5.425, 8.753, 13.155], [-4.804, 5.62, 13.169], [0.18, 6.881, 13.173], [-1.384, 1.592, 13.183], [0.791, 3.764, 13.178], [-7.192, 13.229, 14.401], [-12.172, 11.978, 14.418], [-9.386, 11.047, 14.416], [-4.39, 12.288, 14.426], [-10.0, 14.148, 14.432], [-3.763, 9.168, 14.446], [-6.569, 10.105, 14.435], [2.466, 4.179, 14.452], [0.28, 2.007, 14.455], [-3.138, 6.048, 14.46], [-5.947, 6.982, 14.454], [-0.958, 8.23, 14.462], [-2.514, 2.945, 14.468], [-0.344, 5.112, 14.473], [-7.086, 8.341, 15.737], [-4.907, 10.519, 15.735], [-7.71, 11.454, 15.718], [-10.508, 12.385, 15.724], [-5.53, 13.633, 15.718], [-8.327, 14.564, 15.72], [1.949, 2.417, 15.751], [-0.853, 3.352, 15.766], [-0.229, 0.237, 15.747], [1.326, 5.53, 15.765], [-1.478, 6.466, 15.765], [-4.281, 7.402, 15.753], [-3.656, 4.288, 15.766], [-2.103, 9.582, 15.755], [-8.217, 9.703, 16.8], [-6.037, 11.882, 16.797], [-8.831, 12.811, 16.796], [-11.629, 13.738, 16.816], [-6.654, 14.989, 16.797], [-9.447, 15.916, 16.813], [0.825, 3.776, 16.834], [-1.983, 4.714, 16.84], [-1.356, 1.595, 16.832], [0.197, 6.891, 16.836], [-2.609, 7.83, 16.828], [-5.413, 8.768, 16.815], [-4.788, 5.651, 16.83], [-3.236, 10.948, 16.815], [-6.547, 10.136, 19.108], [-4.369, 12.315, 19.108], [-7.166, 13.244, 19.105], [-9.96, 14.171, 19.113], [-9.345, 11.066, 19.106], [-12.14, 11.992, 19.113], [2.495, 4.206, 19.122], [-0.311, 5.145, 19.127], [0.314, 2.028, 19.123], [-2.49, 2.964, 19.127], [-0.938, 8.261, 19.124], [-3.744, 9.199, 19.116], [-3.118, 6.084, 19.124], [-5.924, 7.021, 19.117], [-8.218, 9.7, 21.407], [-6.039, 11.879, 21.408], [-8.84, 12.811, 21.41], [-11.639, 13.743, 21.413], [-6.66, 14.99, 21.41], [-9.46, 15.922, 21.413], [0.814, 3.78, 21.415], [-1.988, 4.715, 21.415], [-1.365, 1.601, 21.416], [0.191, 6.894, 21.415], [-2.613, 7.83, 21.412], [-5.416, 8.766, 21.408], [-4.792, 5.651, 21.412], [-3.237, 10.945, 21.408], [-7.09, 8.34, 22.482], [-4.911, 10.519, 22.482], [-7.712, 11.452, 22.483], [-10.512, 12.384, 22.487], [-5.533, 13.631, 22.483], [-8.333, 14.562, 22.487], [1.942, 2.42, 22.489], [-0.859, 3.354, 22.49], [-0.237, 0.241, 22.489], [1.32, 5.533, 22.49], [-1.483, 6.468, 22.488], [-4.287, 7.404, 22.484], [-3.662, 4.29, 22.488], [-2.108, 9.584, 22.484], [-6.576, 10.106, 23.782], [-4.396, 12.285, 23.782], [-7.198, 13.218, 23.786], [-9.997, 14.149, 23.79], [-9.377, 11.039, 23.786], [-12.176, 11.97, 23.79], [2.457, 4.186, 23.791], [-0.344, 5.12, 23.789], [0.278, 2.007, 23.791], [-2.523, 2.94, 23.789], [-0.968, 8.234, 23.785], [-3.772, 9.171, 23.782], [-3.147, 6.055, 23.785], [-5.951, 6.992, 23.782], [-8.24, 9.693, 25.086], [-6.061, 11.872, 25.086], [-8.862, 12.804, 25.091], [-11.661, 13.735, 25.094], [-6.683, 14.983, 25.091], [-9.482, 15.914, 25.094], [0.794, 3.771, 25.093], [-2.007, 4.705, 25.089], [-1.385, 1.592, 25.093], [0.172, 6.884, 25.088], [-2.632, 7.821, 25.084], [-5.437, 8.758, 25.083], [-4.811, 5.642, 25.084], [-3.258, 10.937, 25.082], [-7.113, 8.332, 26.157], [-4.934, 10.511, 26.157], [-7.736, 11.445, 26.163], [-10.537, 12.376, 26.17], [-5.557, 13.624, 26.163], [-8.357, 14.555, 26.169], [1.918, 2.411, 26.172], [-0.881, 3.344, 26.168], [-0.261, 0.232, 26.171], [1.298, 5.523, 26.167], [-1.504, 6.458, 26.161], [-4.308, 7.396, 26.157], [-3.683, 4.279, 26.161], [-2.129, 9.575, 26.156], [-6.615, 10.088, 28.45], [-4.436, 12.268, 28.45], [-7.238, 13.197, 28.468], [-10.033, 14.119, 28.481], [-9.418, 11.019, 28.468], [-12.213, 11.942, 28.481], [2.432, 4.15, 28.48], [-0.362, 5.079, 28.464], [0.252, 1.967, 28.479], [-2.542, 2.898, 28.463], [-0.991, 8.201, 28.445], [-3.805, 9.149, 28.439], [-3.168, 6.023, 28.445], [-5.984, 6.97, 28.439], [-7.12, 8.334, 30.728], [-4.939, 10.513, 30.727], [-7.748, 11.444, 30.76], [-10.549, 12.369, 30.791], [-5.567, 13.624, 30.759], [-8.369, 14.546, 30.793], [1.917, 2.394, 30.797], [-0.871, 3.324, 30.772], [-0.264, 0.221, 30.8], [1.311, 5.508, 30.777], [-1.49, 6.449, 30.734], [-4.304, 7.394, 30.712], [-3.67, 4.27, 30.73], [-2.126, 9.573, 30.713], [-8.244, 9.686, 31.821], [-6.068, 11.864, 31.821], [-8.875, 12.795, 31.86], [-11.668, 13.721, 31.884], [-6.692, 14.972, 31.857], [-9.49, 15.897, 31.882], [0.795, 3.756, 31.861], [-1.999, 4.697, 31.815], [-1.383, 1.579, 31.867], [0.179, 6.879, 31.817], [-2.63, 7.819, 31.78], [-5.437, 8.757, 31.788], [-4.808, 5.64, 31.779], [-3.259, 10.935, 31.787]]}, "structure_relaxed_in_r2scan": {"lattice_angstrom": [[4.358, 4.358, 0.0], [-13.075, 13.075, 0.0], [1.417, 0.537, 49.913]], "species": ["Ti", "Ti", "Ti", "Ti", "Ti", "Ti", "Ti", "Ti", "Ti", "Ti", "Ti", "Ti", "Ti", "Ti", "C", "C", "C", "C", "C", "C", "C", "C", "C", "C", "C", "C", "C", "C", "Ti", "Ti", "Ti", "Ti", "Ti", "Ti", "Ti", "Ti", "Ti", "Ti", "Ti", "Ti", "Ti", "Ti", "Sb", "Sb", "Sb", "Sb", "Sb", "Sb", "Al", "Sb", "Al", "Ti", "Al", "Al", "Al", "Al", "Sb", "Sb", "Sb", "Sb", "Sb", "Sb", "Ga", "Ga", "Ga", "Ga", "Ga", "Ga", "Sb", "Sb", "Sb", "Sb", "Sb", "Sb", "Al", "Al", "Al", "Al", "Al", "Al", "Sb", "Sb", "Sb", "Sb", "Sb", "Sb", "Ga", "Ga", "Ga", "Ga", "Ga", "Ga", "Sb", "Sb", "Sb", "Sb", "Sb", "Sb", "Al", "Al", "Al", "Al", "Al", "Al", "Sb", "Sb", "Sb", "Sb", "Sb", "Sb", "Ga", "Ga", "Ga", "Ga", "Ga", "Ga", "Sb", "Sb", "Sb", "Sb", "Sb", "Sb", "Al", "Al", "Al", "Al", "Al", "Al", "Sb", "Sb", "Sb", "Sb", "Ga", "Sb", "Sb", "Ga", "Ga", "Ga", "Ga", "Ga", "Ti", "Ti", "Ti", "Ti", "Ti", "Ti", "Ti", "Ti", "Ti", "Ti", "Ti", "Ti", "Ti", "Ti", "C", "C", "C", "C", "C", "C", "C", "C", "C", "C", "C", "C", "C", "C", "Ti", "Ti", "Ti", "Ti", "Ti", "Ti", "Ti", "Ti", "Ti", "Ti", "Ti", "Ti", "Ti", "Ti", "C", "C", "C", "C", "C", "C", "C", "C", "C", "C", "C", "C", "C", "C", "Ti", "Ti", "Ti", "Ti", "Ti", "Ti", "Ti", "Ti", "Ti", "Ti", "Ti", "Ti", "Ti", "Ti", "Al", "Al", "Al", "Al", "Al", "Al", "Al", "Al", "Al", "Al", "Al", "Al", "Al", "Al", "Ti", "Ti", "Ti", "Ti", "Ti", "Ti", "Ti", "Ti", "Ti", "Ti", "Ti", "Ti", "Ti", "Ti", "C", "C", "C", "C", "C", "C", "C", "C", "C", "C", "C", "C", "C", "C", "Ti", "Ti", "Ti", "Ti", "Ti", "Ti", "Ti", "Ti", "Ti", "Ti", "Ti", "Ti", "Ti", "Ti", "C", "C", "C", "C", "C", "C", "C", "C", "C", "C", "C", "C", "C", "C", "Ti", "Ti", "Ti", "Ti", "Ti", "Ti", "Ti", "Ti", "Ti", "Ti", "Ti", "Ti", "Ti", "Ti", "Al", "Al", "Al", "Al", "Al", "Al", "Al", "Al", "Al", "Al", "Al", "Al", "Al", "Al", "Ti", "Ti", "Ti", "Ti", "Ti", "Ti", "Ti", "Ti", "Ti", "Ti", "Ti", "Ti", "Ti", "Ti", "C", "C", "C", "C", "C", "C", "C", "C", "C", "C", "C", "C", "C", "C"], "cartesian_positions_angstrom": [[-3.003, 10.821, -16.866], [-4.568, 5.515, -16.859], [-2.385, 7.71, -16.857], [-5.185, 8.64, -16.866], [-6.438, 14.85, -16.798], [-7.98, 9.559, -16.826], [-5.809, 11.74, -16.827], [0.407, 6.775, -16.797], [-8.613, 12.669, -16.797], [-1.77, 4.57, -16.796], [1.034, 3.621, -16.756], [-9.254, 15.782, -16.75], [-1.137, 1.464, -16.754], [-11.431, 13.602, -16.742], [-5.689, 6.869, -15.597], [-6.95, 13.073, -15.539], [-3.519, 9.076, -15.584], [-0.761, 8.119, -15.556], [-2.914, 5.917, -15.557], [-4.131, 12.157, -15.537], [2.677, 4.039, -15.47], [-6.318, 9.97, -15.53], [-9.108, 10.889, -15.494], [-0.119, 4.985, -15.452], [-9.761, 13.996, -15.449], [-7.572, 16.19, -15.44], [-2.294, 2.848, -15.454], [0.5, 1.85, -15.374], [1.577, 5.433, -14.469], [-4.022, 7.308, -14.541], [-5.265, 13.494, -14.495], [-4.62, 10.38, -14.504], [-1.855, 9.545, -14.486], [-8.072, 14.413, -14.427], [-3.495, 4.221, -14.444], [-1.296, 6.358, -14.463], [-10.234, 12.251, -14.431], [-6.793, 8.188, -14.477], [-7.438, 11.311, -14.441], [-0.621, 3.282, -14.37], [2.181, 2.27, -14.329], [4.332, 4.422, -14.334], [-1.304, 8.012, -12.236], [-4.839, 8.742, -12.273], [-8.012, 9.394, -12.23], [-6.904, 13.258, -12.175], [1.708, 4.106, -12.109], [-2.031, 4.333, -12.083], [-2.843, 10.941, -12.015], [-11.412, 13.316, -12.082], [-9.276, 15.389, -11.988], [-4.348, 6.079, -11.986], [2.309, 6.337, -10.663], [-6.671, 11.079, -10.608], [-10.843, 11.145, -10.573], [-1.99, 6.338, -10.287], [-4.25, 10.939, -9.481], [0.292, 2.137, -9.386], [-8.802, 15.343, -9.278], [-4.487, 6.47, -9.244], [0.228, 6.445, -8.969], [-8.732, 10.998, -9.003], [-4.349, 13.015, -7.71], [-8.733, 13.22, -7.643], [0.02, 8.722, -7.63], [-4.35, 8.75, -7.781], [-0.024, 0.112, -7.734], [0.003, 4.138, -7.662], [-6.537, 13.075, -6.152], [-10.896, 13.075, -6.152], [-2.179, 8.716, -6.152], [-6.537, 8.716, -6.152], [2.179, 4.358, -6.152], [-2.179, 4.358, -6.152], [-6.537, 10.896, -4.608], [-6.537, 15.254, -4.608], [-2.179, 6.537, -4.608], [-2.179, 10.896, -4.608], [2.179, 2.179, -4.608], [2.179, 6.537, -4.608], [-4.358, 10.896, -3.064], [-8.716, 10.896, -3.064], [0.0, 6.537, -3.064], [-4.358, 6.537, -3.064], [-8.716, 15.254, -3.064], [0.0, 2.179, -3.064], [-4.358, 13.075, -1.532], [-8.716, 13.075, -1.532], [0.0, 8.716, -1.532], [-4.358, 8.716, -1.532], [0.0, 0.0, -1.532], [0.0, 4.358, -1.532], [-6.537, 13.075, 0.0], [-10.896, 13.075, 0.0], [-2.179, 8.716, 0.0], [-6.537, 8.716, 0.0], [2.179, 4.358, 0.0], [-2.179, 4.358, 0.0], [-6.537, 10.896, 1.544], [-6.537, 15.254, 1.544], [-2.179, 6.537, 1.544], [-2.179, 10.896, 1.544], [2.179, 2.179, 1.544], [2.179, 6.537, 1.544], [-4.358, 10.896, 3.088], [-8.716, 10.896, 3.088], [0.0, 6.537, 3.088], [-4.358, 6.537, 3.088], [-8.716, 15.254, 3.088], [0.0, 2.179, 3.088], [-4.358, 13.075, 4.62], [-8.716, 13.075, 4.62], [0.0, 8.716, 4.62], [-4.358, 8.716, 4.62], [0.0, 0.0, 4.62], [0.0, 4.358, 4.62], [-6.537, 13.075, 6.152], [-10.896, 13.075, 6.152], [-2.179, 8.716, 6.152], [-6.537, 8.716, 6.152], [2.179, 4.358, 6.152], [-2.179, 4.358, 6.152], [-6.418, 10.896, 7.688], [-6.528, 15.326, 7.764], [-2.172, 6.52, 7.74], [-2.37, 10.898, 7.684], [1.646, 2.137, 7.674], [2.81, 6.546, 7.65], [-8.228, 16.176, 9.748], [-9.071, 11.738, 9.652], [-4.565, 12.318, 9.729], [-0.763, 8.19, 9.737], [0.118, 1.86, 9.81], [-0.102, 4.844, 9.796], [-3.899, 9.043, 9.745], [-10.271, 14.244, 9.863], [-5.928, 6.894, 9.942], [-6.698, 10.049, 9.962], [-3.194, 6.026, 9.914], [-2.482, 2.59, 9.954], [-5.55, 13.64, 12.052], [-0.27, 0.289, 12.097], [-8.399, 14.575, 12.084], [-10.554, 12.398, 12.061], [-4.92, 10.51, 12.076], [-2.113, 9.548, 12.093], [1.887, 2.418, 12.113], [-1.486, 6.449, 12.109], [-7.093, 8.31, 12.086], [-0.866, 3.327, 12.118], [-7.733, 11.433, 12.107], [-3.654, 4.28, 12.107], [-4.3, 7.382, 12.116], [1.29, 5.528, 12.186], [-6.698, 14.997, 13.106], [-8.881, 12.803, 13.132], [-6.054, 11.888, 13.129], [-8.254, 9.69, 13.128], [-9.495, 15.923, 13.141], [-11.682, 13.75, 13.154], [-3.25, 10.923, 13.149], [-2.622, 7.808, 13.167], [-1.994, 4.701, 13.178], [-5.436, 8.754, 13.156], [-4.802, 5.626, 13.168], [0.175, 6.883, 13.19], [-1.385, 1.595, 13.207], [0.787, 3.774, 13.206], [-7.204, 13.218, 14.432], [-12.185, 11.971, 14.45], [-9.394, 11.042, 14.438], [-4.398, 12.279, 14.44], [-10.006, 14.146, 14.456], [-3.774, 9.163, 14.456], [-6.574, 10.101, 14.447], [2.456, 4.181, 14.481], [0.274, 2.009, 14.487], [-3.146, 6.05, 14.472], [-5.955, 6.981, 14.461], [-0.968, 8.235, 14.47], [-2.52, 2.943, 14.487], [-0.354, 5.112, 14.492], [-7.099, 8.332, 15.739], [-4.92, 10.513, 15.737], [-7.722, 11.446, 15.729], [-10.522, 12.375, 15.739], [-5.542, 13.624, 15.728], [-8.34, 14.556, 15.736], [1.937, 2.411, 15.768], [-0.866, 3.348, 15.784], [-0.242, 0.232, 15.764], [1.313, 5.528, 15.784], [-1.491, 6.461, 15.771], [-4.293, 7.397, 15.754], [-3.67, 4.284, 15.771], [-2.116, 9.578, 15.758], [-8.232, 9.695, 16.807], [-6.054, 11.874, 16.808], [-8.851, 12.802, 16.81], [-11.644, 13.732, 16.833], [-6.672, 14.98, 16.811], [-9.465, 15.913, 16.831], [0.808, 3.77, 16.85], [-2.004, 4.713, 16.849], [-1.372, 1.59, 16.849], [0.178, 6.888, 16.845], [-2.627, 7.828, 16.834], [-5.431, 8.762, 16.82], [-4.806, 5.648, 16.834], [-3.253, 10.941, 16.819], [-6.52, 10.144, 19.11], [-4.342, 12.323, 19.11], [-7.138, 13.251, 19.111], [-9.936, 14.184, 19.119], [-9.318, 11.074, 19.11], [-12.115, 12.0, 19.12], [2.522, 4.22, 19.129], [-0.288, 5.157, 19.131], [0.338, 2.037, 19.131], [-2.468, 2.977, 19.13], [-0.914, 8.274, 19.124], [-3.718, 9.209, 19.116], [-3.092, 6.096, 19.126], [-5.896, 7.036, 19.116], [-8.228, 9.694, 21.409], [-6.049, 11.872, 21.408], [-8.851, 12.805, 21.412], [-11.651, 13.737, 21.416], [-6.671, 14.983, 21.412], [-9.472, 15.917, 21.416], [0.802, 3.775, 21.418], [-2.0, 4.71, 21.416], [-1.377, 1.596, 21.417], [0.179, 6.889, 21.416], [-2.623, 7.824, 21.412], [-5.426, 8.759, 21.408], [-4.802, 5.646, 21.411], [-3.247, 10.938, 21.409], [-7.094, 8.332, 22.482], [-4.915, 10.51, 22.483], [-7.717, 11.444, 22.484], [-10.518, 12.376, 22.489], [-5.538, 13.623, 22.485], [-8.339, 14.555, 22.488], [1.935, 2.413, 22.492], [-0.866, 3.348, 22.491], [-0.244, 0.234, 22.492], [1.313, 5.526, 22.491], [-1.489, 6.461, 22.488], [-4.292, 7.397, 22.484], [-3.668, 4.282, 22.488], [-2.113, 9.576, 22.484], [-6.576, 10.103, 23.781], [-4.397, 12.282, 23.78], [-7.198, 13.214, 23.784], [-9.999, 14.147, 23.789], [-9.378, 11.035, 23.784], [-12.178, 11.968, 23.788], [2.454, 4.184, 23.79], [-0.348, 5.117, 23.788], [0.275, 2.005, 23.79], [-2.527, 2.938, 23.788], [-0.971, 8.232, 23.784], [-3.773, 9.167, 23.781], [-3.15, 6.053, 23.784], [-5.953, 6.988, 23.78], [-8.237, 9.695, 25.079], [-6.058, 11.874, 25.079], [-8.86, 12.807, 25.083], [-11.66, 13.738, 25.088], [-6.68, 14.986, 25.084], [-9.481, 15.917, 25.088], [0.794, 3.774, 25.088], [-2.007, 4.708, 25.083], [-1.386, 1.595, 25.087], [0.172, 6.887, 25.083], [-2.631, 7.824, 25.078], [-5.434, 8.76, 25.076], [-4.81, 5.644, 25.078], [-3.255, 10.939, 25.076], [-7.102, 8.333, 26.151], [-4.923, 10.512, 26.15], [-7.725, 11.446, 26.155], [-10.527, 12.377, 26.161], [-5.546, 13.625, 26.156], [-8.348, 14.556, 26.161], [1.926, 2.413, 26.165], [-0.874, 3.345, 26.161], [-0.253, 0.234, 26.164], [1.304, 5.524, 26.161], [-1.497, 6.46, 26.155], [-4.3, 7.396, 26.151], [-3.676, 4.28, 26.156], [-2.12, 9.576, 26.151], [-6.642, 10.077, 28.438], [-4.463, 12.253, 28.436], [-7.265, 13.186, 28.452], [-10.061, 14.103, 28.469], [-9.446, 11.01, 28.453], [-12.242, 11.928, 28.468], [2.401, 4.135, 28.47], [-0.397, 5.061, 28.454], [0.222, 1.953, 28.468], [-2.577, 2.88, 28.454], [-1.025, 8.187, 28.432], [-3.835, 9.133, 28.426], [-3.204, 6.009, 28.433], [-6.016, 6.956, 28.426], [-7.108, 8.341, 30.71], [-4.93, 10.52, 30.71], [-7.738, 11.454, 30.744], [-10.544, 12.375, 30.775], [-5.558, 13.634, 30.739], [-8.363, 14.556, 30.776], [1.925, 2.4, 30.783], [-0.865, 3.328, 30.762], [-0.254, 0.225, 30.786], [1.314, 5.511, 30.766], [-1.485, 6.455, 30.718], [-4.297, 7.398, 30.692], [-3.666, 4.274, 30.714], [-2.119, 9.577, 30.692], [-8.238, 9.698, 31.8], [-6.061, 11.876, 31.801], [-8.869, 12.802, 31.841], [-11.665, 13.731, 31.87], [-6.688, 14.981, 31.841], [-9.487, 15.907, 31.87], [0.794, 3.762, 31.852], [-1.999, 4.701, 31.801], [-1.387, 1.588, 31.856], [0.179, 6.882, 31.803], [-2.625, 7.825, 31.762], [-5.432, 8.766, 31.771], [-4.805, 5.646, 31.761], [-3.254, 10.945, 31.765]]}}], "notes_on_the_results": {"notes": ["at hole barriers under −0.03 eV the Fermi level is inside r²SCAN's own valence band, whose holes may hold the barrier up", "the search could add or remove atoms at the chemical potentials given, as if from a reservoir, and the interface energy includes what that gained; had the two crystals been their only source, with pure elements left over or the alloy's proportions shifted, the same cells would give 1.34 J/m², or less if those elements reacted in turn", "along (001) this ordered alloy is a stack of pure planes, and the search tried only three of each face's four endings, so which parent compound's layer meets the contact, and a surplus of up to a plane, may come from that limit or from only a slight preference"]}, "run_times": ["structure search with the learned potential PET-MAD, 3 runs (254 to 336 atoms): 1,095 to 1,173 s each on 16 vCPUs (AMD EPYC, Intel Xeon).", "r²SCAN relaxation in our DFT code, 2 runs (272 to 336 atoms): 536 to 624 s each on 60 vCPUs (AMD EPYC).", "r²SCAN single point in our DFT code (272 atoms): 681 s on 60 vCPUs (AMD EPYC).", "r²SCAN single point in our DFT code (336 atoms): 413 s on 60 vCPUs (AMD EPYC)."]}